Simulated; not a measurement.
{"material": "amorphous Al₀.₇Hf₀.₃O₁.₂N₀.₃ on monolayer MoS₂", "family": "amorphous insulators on monolayer channels", "design": {"channel": "MoS2", "host": "Al", "guest": "Hf", "share": 0.3, "nitrogen": 0.2}, "what": "one periodic stack of amorphous Al₀.₇Hf₀.₃O₁.₂N₀.₃ and monolayer MoS₂, with two interfaces", "formula": "Al37Hf16Mo12H8N17O66S24", "method": "A stack is periodic, with one perfect trigonal prismatic sheet of 12 formula units between the two faces of a film of the insulator. The film was melted and quenched alone by the learned potential PET-MAD, with every mass set to 25 u, and four hydrogens on each face, which extra anions balance (two H₂O in an oxide). Restraints kept it within 21 Å, the anions apart, and each hydrogen on an anion near its face. That potential, with D3's dispersion, laid the sheet on the film and set the stack's height. Then r²SCAN+rVV10 relaxed its atoms for up to about eight steps at Γ, and r²SCAN at one other k-point lined up the sheet and the film's middle by the potentials at their atoms. The insulator's edges are medians over 6 cells of the glass alone, which PET-MAD quenched and r²SCAN relaxed. They are from PBE0 with 1/ε∞ of exact exchange, in one snapshot of PET-MAD's zero-point and 300 K vibrations. The sheet is cut from the 2H crystal, as r²SCAN+rVV10 relaxes that. Its edges are the free sheet's in HSE06, each moved as spin–orbit coupling moves r²SCAN's. The code is our DFT code, but for the crystal, the spin–orbit shifts and the glass's ε∞, which are VASP's.", "check_against_measurements": {"summary": "This method failed its check, against 20 barriers for holes by photoemission on MoS₂ and WS₂ of one or more layers. A change of insulator was 1.31 eV off (root mean square), where 0.5 was allowed and predicting no change gives 1.28. The values were 1.0 eV off, and the worst, one each of TiO₂ and ZnO, 2.5 eV. Three changes of channel on silica were 0.95 eV off, against 0.57. Six conduction edges by internal photoemission were from 0.4 eV too low to 1.4 eV too high. These figures are from before hydrogen was tethered to the anions in the melt. The channel's gap, which the barrier for electrons subtracts, is unchecked, as are the density, the permittivity and the bonds.", "properties": {}}, "caveats": ["The barriers rest on the dipoles of the film's faces, which the potential and the assumed amount of hydrogen set, and the standard errors leave that out. The potential feels no long-range field, and nothing keeps a film unpolarised. So a stack's barriers are for the film's middle, between faces whose own can differ by 2 eV. An insulator that is grown on a sheet may meet it quite differently, and its screening of the sheet's gap isn't included.", "A stack has a gap if r²SCAN gives it over 0.3 eV at its one k-point. The others are averaged in, and the mean is unsound if they are the majority.", "By our own rule, a cell is partly crystallised if its cations' strongest Bragg peak is over half a perfect crystal's. Glassy ones have 0.15 to 0.4 of it, and some lie between.", "The hybrid's gaps of these glasses can miss those of real films by about 2 eV either way. Silica's is 9.9 eV against a measured 8.9 (Afanas'ev and Stesmans, 2000).", "The quick quench leaves defects in some films, such as molecules of water, or silicon with under four anions."], "against_photoemission": "This very pair wasn't compared. In the check's Al₀.₇₁Hf₀.₂₉O₁.₆₅ on multilayer MoS₂, the barrier for holes is 0.25 eV below one group's measured value. Nitrogen moves the valence edge, and this design may miss by another amount.", "this_stack": {"electron_barrier_ev": 2.93, "hole_barrier_ev": 0.343, "r2scan_gap_at_one_k_point_ev": 1.493}, "mean_of_all_stacks": {"electron_barrier_ev": 2.07, "hole_barrier_ev": 1.207, "percent_with_a_gap": 100.0}, "partly_crystallised": false, "strongest_bragg_peak_of_the_cations": 0.188, "closest_pair_across_without_hydrogen": {"atoms": "S–O", "angstrom": 2.91}, "hydrogens_on_no_anion": 0, "oxygens_with_two_or_more_hydrogens": 0, "quench_ps": 14.1, "structure_from_learned_potential": {"lattice_angstrom": [[11.0, 0.0, 0.0], [-5.5, 9.526, 0.0], [0.0, 0.0, 25.699]], "sites_fractional": [["Mo", 0.1723, 0.6682, 0.0592], ["S", 0.8387, 0.3354, 0.9979], ["S", 0.8401, 0.3357, 0.1188], ["Mo", 0.3379, 0.0013, 0.059], ["S", 0.0052, 0.6687, 0.9988], ["S", 0.0048, 0.6682, 0.1195], ["Mo", 0.1728, 0.1694, 0.0591], ["S", 0.8374, 0.8351, 0.9992], ["S", 0.8383, 0.8358, 0.1198], ["Mo", 0.3388, 0.5024, 0.059], ["S", 0.0062, 0.1687, 0.9987], ["S", 0.006, 0.1702, 0.1192], ["Mo", 0.5067, 0.835, 0.0594], ["S", 0.173, 0.5029, 0.9983], ["S", 0.1716, 0.5016, 0.1193], ["Mo", 0.5049, 0.3364, 0.0587], ["S", 0.1724, 0.0026, 0.9988], ["S", 0.172, 0.0027, 0.1195], ["Mo", 0.6713, 0.6683, 0.0593], ["S", 0.3386, 0.336, 0.9984], ["S", 0.3386, 0.3365, 0.1194], ["Mo", 0.8387, 0.0023, 0.0592], ["S", 0.5057, 0.6687, 0.9987], ["S", 0.5051, 0.6685, 0.1198], ["Mo", 0.673, 0.1686, 0.0585], ["S", 0.3413, 0.8357, 0.9995], ["S", 0.339, 0.8353, 0.1196], ["Mo", 0.8381, 0.5014, 0.0588], ["S", 0.5049, 0.1687, 0.9985], ["S", 0.5044, 0.1683, 0.1182], ["Mo", 0.0051, 0.8356, 0.0594], ["S", 0.6718, 0.5026, 0.9985], ["S", 0.672, 0.502, 0.1194], ["Mo", 0.006, 0.3361, 0.0583], ["S", 0.6722, 0.0013, 0.9984], ["S", 0.6725, 0.0029, 0.1197], ["O", 0.6225, 0.1209, 0.433], ["O", 0.1745, 0.9368, 0.3239], ["O", 0.0797, 0.7374, 0.5236], ["N", 0.4664, 0.8794, 0.4814], ["Al", 0.3596, 0.9961, 0.5907], ["O", 0.2436, 0.4928, 0.6176], ["O", 0.8264, 0.7602, 0.4743], ["Al", 0.262, 0.7251, 0.7582], ["O", 0.3512, 0.9315, 0.4036], ["O", 0.2536, 0.5772, 0.7223], ["Al", 0.4187, 0.808, 0.4005], ["O", 0.7438, 0.2377, 0.3317], ["O", 0.5776, 0.9181, 0.3618], ["Al", 0.0438, 0.4258, 0.6043], ["O", 0.933, 0.7129, 0.6712], ["Hf", 0.6767, 0.0003, 0.5003], ["O", 0.2616, 0.4539, 0.3974], ["O", 0.171, 0.2027, 0.6679], ["O", 0.8402, 0.7539, 0.2536], ["O", 0.9633, 0.8462, 0.7986], ["Al", 0.3334, 0.4595, 0.5649], ["N", 0.0624, 0.5837, 0.6393], ["N", 0.3837, 0.2288, 0.2592], ["Al", 0.2246, 0.2771, 0.402], ["O", 0.0579, 0.4653, 0.33], ["Hf", 0.9532, 0.9793, 0.4524], ["Al", 0.7415, 0.6327, 0.3006], ["O", 0.5209, 0.6563, 0.7505], ["O", 0.3134, 0.2559, 0.3488], ["Al", 0.2649, 0.9549, 0.7385], ["Al", 0.9718, 0.3368, 0.7678], ["Al", 0.2712, 0.6884, 0.6515], ["Al", 0.8142, 0.5015, 0.7933], ["Al", 0.1435, 0.9156, 0.5051], ["O", 0.2508, 0.2704, 0.5569], ["Al", 0.3358, 0.5457, 0.7829], ["O", 0.9365, 0.5992, 0.8392], ["O", 0.1305, 0.4347, 0.8085], ["Al", 0.4248, 0.0266, 0.4613], ["O", 0.9177, 0.382, 0.4377], ["Al", 0.9728, 0.1521, 0.667], ["Al", 0.8793, 0.9002, 0.845], ["O", 0.4673, 0.7375, 0.6541], ["O", 0.2078, 0.8029, 0.8909], ["N", 0.7327, 0.8933, 0.8097], ["Hf", 0.5854, 0.1336, 0.7878], ["N", 0.8077, 0.1812, 0.7926], ["O", 0.547, 0.0508, 0.6136], ["O", 0.364, 0.1458, 0.6273], ["Hf", 0.0191, 0.7237, 0.6007], ["Hf", 0.7589, 0.6153, 0.4175], ["N", 0.3271, 0.0306, 0.521], ["Al", 0.9304, 0.2986, 0.4942], ["N", 0.0103, 0.4572, 0.5352], ["O", 0.6873, 0.4078, 0.3962], ["Hf", 0.8465, 0.4982, 0.6805], ["Hf", 0.6207, 0.3172, 0.2893], ["Al", 0.3568, 0.8565, 0.8476], ["O", 0.5815, 0.958, 0.7456], ["N", 0.6328, 0.3123, 0.6808], ["Al", 0.0543, 0.1485, 0.5603], ["Al", 0.0593, 0.7774, 0.8412], ["Al", 0.3217, 0.1153, 0.3171], ["Al", 0.3845, 0.3823, 0.2925], ["O", 0.5148, 0.5218, 0.5737], ["O", 0.7507, 0.9398, 0.4393], ["O", 0.1246, 0.959, 0.7078], ["N", 0.2197, 0.8423, 0.7968], ["O", 0.166, 0.9187, 0.6072], ["Al", 0.8151, 0.4, 0.5576], ["O", 0.4856, 0.6925, 0.4137], ["Al", 0.2357, 0.5321, 0.3397], ["O", 0.4846, 0.128, 0.3305], ["O", 0.5716, 0.4794, 0.2926], ["Al", 0.5262, 0.8745, 0.607], ["N", 0.5434, 0.0088, 0.8508], ["Al", 0.7716, 0.0378, 0.7423], ["O", 0.808, 0.5084, 0.3068], ["O", 0.3416, 0.3926, 0.7641], ["Al", 0.9928, 0.5665, 0.4772], ["Al", 0.6052, 0.0913, 0.3634], ["Al", 0.6534, 0.8165, 0.3867], ["O", 0.2887, 0.824, 0.7003], ["O", 0.4444, 0.1965, 0.4478], ["N", 0.7415, 0.7286, 0.3602], ["O", 0.7323, 0.7863, 0.6687], ["O", 0.0431, 0.306, 0.7115], ["O", 0.9759, 0.0169, 0.6178], ["Hf", 0.6998, 0.5998, 0.5318], ["O", 0.2785, 0.7099, 0.3551], ["O", 0.9149, 0.0172, 0.7211], ["N", 0.3744, 0.7138, 0.8139], ["O", 0.1734, 0.6734, 0.4496], ["O", 0.85, 0.7554, 0.5762], ["O", 0.0589, 0.1314, 0.4049], ["Al", 0.4028, 0.5214, 0.4479], ["Al", 0.8021, 0.8695, 0.6065], ["O", 0.9368, 0.1428, 0.5032], ["O", 0.3396, 0.5628, 0.5098], ["O", 0.061, 0.0139, 0.5199], ["O", 0.3152, 0.327, 0.4622], ["Hf", 0.2945, 0.7202, 0.5159], ["Hf", 0.1518, 0.7874, 0.3863], ["Hf", 0.5239, 0.3516, 0.6176], ["O", 0.5375, 0.3148, 0.5363], ["O", 0.748, 0.4948, 0.5981], ["Al", 0.6886, 0.1864, 0.65], ["O", 0.8727, 0.0411, 0.8855], ["N", 0.8024, 0.5033, 0.4983], ["Hf", 0.5462, 0.389, 0.739], ["O", 0.3165, 0.49, 0.2916], ["O", 0.6729, 0.2898, 0.2213], ["N", 0.7424, 0.5678, 0.7405], ["O", 0.9528, 0.6255, 0.4027], ["Al", 0.3616, 0.2258, 0.5057], ["O", 0.4154, 0.1216, 0.7515], ["O", 0.8371, 0.3358, 0.6205], ["O", 0.6463, 0.3418, 0.8019], ["O", 0.0116, 0.2502, 0.6037], ["O", 0.5767, 0.5411, 0.4624], ["Al", 0.7329, 0.0413, 0.8465], ["N", 0.3343, 0.8048, 0.589], ["N", 0.6801, 0.9029, 0.5675], ["Hf", 0.2583, 0.3938, 0.6916], ["O", 0.7838, 0.113, 0.6775], ["Al", 0.557, 0.6579, 0.6831], ["O", 0.0997, 0.9027, 0.4371], ["O", 0.9141, 0.4549, 0.748], ["N", 0.4731, 0.4585, 0.6724], ["Hf", 0.6487, 0.3091, 0.4634], ["Hf", 0.8996, 0.8254, 0.7241], ["Hf", 0.8869, 0.4259, 0.3606], ["O", 0.7464, 0.2267, 0.5195], ["Al", 0.1764, 0.0548, 0.6482], ["Al", 0.5546, 0.8089, 0.7853], ["O", 0.9791, 0.8544, 0.8889], ["H", 0.6108, 0.235, 0.1936], ["H", 0.857, 0.7221, 0.2211], ["H", 0.0941, 0.9127, 0.3018], ["H", 0.3743, 0.2066, 0.2207], ["H", 0.9811, 0.8552, 0.9263], ["H", 0.1163, 0.4787, 0.8386], ["H", 0.9252, 0.0909, 0.9162], ["H", 0.2004, 0.7824, 0.9275]]}, "structure_after_r2scan": {"lattice_angstrom": [[11.0, 0.0, 0.0], [-5.5, 9.526, 0.0], [0.0, 0.0, 25.699]], "sites_fractional": [["Mo", 0.1732, 0.6697, 0.0653], ["S", 0.8393, 0.3365, 0.0038], ["S", 0.8411, 0.3366, 0.1251], ["Mo", 0.3395, 0.0029, 0.0648], ["S", 0.0062, 0.6698, 0.0045], ["S", 0.0058, 0.6696, 0.1259], ["Mo", 0.1735, 0.17, 0.065], ["S", 0.8386, 0.8363, 0.0047], ["S", 0.8397, 0.8371, 0.1258], ["Mo", 0.3399, 0.5035, 0.0653], ["S", 0.0068, 0.1698, 0.0042], ["S", 0.0069, 0.1707, 0.1256], ["Mo", 0.5073, 0.8366, 0.0656], ["S", 0.1741, 0.5043, 0.0041], ["S", 0.1727, 0.5029, 0.126], ["Mo", 0.5064, 0.3364, 0.0652], ["S", 0.1731, 0.0033, 0.0042], ["S", 0.1732, 0.0033, 0.1259], ["Mo", 0.6729, 0.6693, 0.0654], ["S", 0.3402, 0.3371, 0.0044], ["S", 0.3397, 0.3366, 0.126], ["Mo", 0.8397, 0.0036, 0.0651], ["S", 0.5068, 0.67, 0.0046], ["S", 0.5067, 0.6695, 0.1264], ["Mo", 0.6729, 0.1699, 0.0649], ["S", 0.3414, 0.8364, 0.005], ["S", 0.3399, 0.8367, 0.1261], ["Mo", 0.8392, 0.5028, 0.065], ["S", 0.5062, 0.1699, 0.004], ["S", 0.5048, 0.1683, 0.1253], ["Mo", 0.0062, 0.8368, 0.0652], ["S", 0.6727, 0.503, 0.0043], ["S", 0.6731, 0.5027, 0.1262], ["Mo", 0.0071, 0.3372, 0.0645], ["S", 0.6729, 0.003, 0.0044], ["S", 0.6738, 0.0042, 0.1261], ["O", 0.62, 0.1204, 0.4315], ["O", 0.1731, 0.9369, 0.3218], ["O", 0.0801, 0.7368, 0.5218], ["N", 0.4629, 0.8773, 0.479], ["Al", 0.3572, 0.9954, 0.5887], ["O", 0.2431, 0.4921, 0.6158], ["O", 0.8243, 0.7594, 0.4717], ["Al", 0.2585, 0.7215, 0.7573], ["O", 0.3482, 0.9306, 0.4017], ["O", 0.2516, 0.5746, 0.7215], ["Al", 0.4161, 0.8071, 0.3993], ["O", 0.7429, 0.2383, 0.3301], ["O", 0.5762, 0.9184, 0.3603], ["Al", 0.0427, 0.4251, 0.6023], ["O", 0.9311, 0.711, 0.669], ["Hf", 0.6732, 0.9996, 0.4989], ["O", 0.2596, 0.4536, 0.3943], ["O", 0.1696, 0.2011, 0.6668], ["O", 0.8381, 0.753, 0.2505], ["O", 0.9619, 0.8445, 0.7975], ["Al", 0.3325, 0.4592, 0.5627], ["N", 0.0607, 0.5822, 0.6376], ["N", 0.3879, 0.2321, 0.2583], ["Al", 0.2209, 0.2762, 0.3997], ["O", 0.0554, 0.4655, 0.3259], ["Hf", 0.9519, 0.9795, 0.451], ["Al", 0.7411, 0.6355, 0.2991], ["O", 0.5203, 0.6545, 0.7483], ["O", 0.3095, 0.256, 0.3459], ["Al", 0.2626, 0.9522, 0.7374], ["Al", 0.971, 0.335, 0.7664], ["Al", 0.2691, 0.6878, 0.6498], ["Al", 0.815, 0.501, 0.7921], ["Al", 0.1419, 0.9153, 0.5037], ["O", 0.2494, 0.2701, 0.555], ["Al", 0.3349, 0.5437, 0.7814], ["O", 0.9346, 0.5978, 0.839], ["O", 0.1298, 0.4313, 0.8074], ["Al", 0.4226, 0.0258, 0.4593], ["O", 0.9181, 0.381, 0.4352], ["Al", 0.9714, 0.1504, 0.6654], ["Al", 0.8786, 0.8987, 0.8436], ["O", 0.4643, 0.7362, 0.6522], ["O", 0.2081, 0.8029, 0.8906], ["N", 0.7293, 0.8891, 0.8101], ["Hf", 0.5838, 0.1327, 0.786], ["N", 0.8074, 0.179, 0.7912], ["O", 0.546, 0.0504, 0.6115], ["O", 0.3638, 0.1451, 0.6259], ["Hf", 0.0175, 0.7233, 0.5988], ["Hf", 0.7576, 0.6149, 0.4152], ["N", 0.3259, 0.0306, 0.5191], ["Al", 0.9291, 0.2977, 0.492], ["N", 0.0089, 0.4566, 0.5329], ["O", 0.6845, 0.4058, 0.3933], ["Hf", 0.8487, 0.4979, 0.6785], ["Hf", 0.6173, 0.3195, 0.2914], ["Al", 0.3563, 0.8551, 0.8463], ["O", 0.5812, 0.9559, 0.7448], ["N", 0.6327, 0.3134, 0.6797], ["Al", 0.053, 0.1481, 0.5589], ["Al", 0.0584, 0.7763, 0.8398], ["Al", 0.3204, 0.1155, 0.3156], ["Al", 0.3834, 0.3838, 0.2903], ["O", 0.5135, 0.522, 0.5715], ["O", 0.7486, 0.9397, 0.4385], ["O", 0.1223, 0.9561, 0.7066], ["N", 0.2185, 0.8406, 0.7961], ["O", 0.1628, 0.9183, 0.6054], ["Al", 0.814, 0.4, 0.5553], ["O", 0.4841, 0.6917, 0.4118], ["Al", 0.2335, 0.5322, 0.3367], ["O", 0.4829, 0.1285, 0.3306], ["O", 0.5707, 0.4837, 0.292], ["Al", 0.5237, 0.8737, 0.6054], ["N", 0.543, 0.0095, 0.8499], ["Al", 0.7706, 0.0374, 0.7404], ["O", 0.8078, 0.5122, 0.306], ["O", 0.3413, 0.3914, 0.7623], ["Al", 0.9914, 0.5658, 0.4748], ["Al", 0.6044, 0.0913, 0.3621], ["Al", 0.6523, 0.8175, 0.3858], ["O", 0.2854, 0.8209, 0.6996], ["O", 0.441, 0.1953, 0.4454], ["N", 0.7437, 0.7331, 0.3585], ["O", 0.7306, 0.7836, 0.6664], ["O", 0.0419, 0.3045, 0.71], ["O", 0.9728, 0.0162, 0.6162], ["Hf", 0.6984, 0.5998, 0.5297], ["O", 0.2775, 0.7094, 0.3529], ["O", 0.9113, 0.0135, 0.7196], ["N", 0.3731, 0.712, 0.8124], ["O", 0.1723, 0.6729, 0.4474], ["O", 0.85, 0.7554, 0.5738], ["O", 0.0553, 0.1299, 0.4024], ["Al", 0.4006, 0.5203, 0.4455], ["Al", 0.8003, 0.8678, 0.6044], ["O", 0.9367, 0.143, 0.5016], ["O", 0.3372, 0.5614, 0.5075], ["O", 0.0591, 0.0132, 0.5185], ["O", 0.3123, 0.3259, 0.4597], ["Hf", 0.2908, 0.7177, 0.5143], ["Hf", 0.1501, 0.7869, 0.3846], ["Hf", 0.5242, 0.3516, 0.6157], ["O", 0.5353, 0.3161, 0.534], ["O", 0.7469, 0.4942, 0.5956], ["Al", 0.687, 0.1865, 0.6482], ["O", 0.8733, 0.041, 0.8839], ["N", 0.8009, 0.5035, 0.4954], ["Hf", 0.5483, 0.3943, 0.7375], ["O", 0.3124, 0.4891, 0.2877], ["O", 0.6574, 0.2833, 0.2219], ["N", 0.7456, 0.5712, 0.7399], ["O", 0.9515, 0.6242, 0.4007], ["Al", 0.3589, 0.2247, 0.5036], ["O", 0.4136, 0.1174, 0.7504], ["O", 0.835, 0.3356, 0.6185], ["O", 0.6472, 0.3412, 0.8], ["O", 0.0109, 0.2501, 0.6024], ["O", 0.5749, 0.5393, 0.4596], ["Al", 0.7317, 0.0401, 0.8446], ["N", 0.3321, 0.8049, 0.5872], ["N", 0.677, 0.9004, 0.5655], ["Hf", 0.257, 0.3935, 0.6895], ["O", 0.7827, 0.114, 0.6761], ["Al", 0.5547, 0.6573, 0.6806], ["O", 0.0981, 0.9015, 0.4356], ["O", 0.9148, 0.4546, 0.7469], ["N", 0.4732, 0.4579, 0.6704], ["Hf", 0.6448, 0.3088, 0.4615], ["Hf", 0.8961, 0.8205, 0.7225], ["Hf", 0.8874, 0.4259, 0.3591], ["O", 0.7451, 0.227, 0.5171], ["Al", 0.177, 0.054, 0.6474], ["Al", 0.5536, 0.806, 0.7837], ["O", 0.9794, 0.8547, 0.888], ["H", 0.7423, 0.2831, 0.2119], ["H", 0.861, 0.7172, 0.2204], ["H", 0.0887, 0.9144, 0.3023], ["H", 0.4014, 0.2143, 0.2208], ["H", 0.9863, 0.8603, 0.9252], ["H", 0.1155, 0.4737, 0.838], ["H", 0.9328, 0.0988, 0.9118], ["H", 0.1984, 0.7762, 0.9266]]}, "definitions": "The barrier for holes is the channel's valence edge less the insulator's, and that for electrons is the insulator's conduction edge less the channel's. By our own rule, the glass's valence edge passes over one filled level for every 20 anions, which in oxides usually puts it 0.2 to 0.7 eV under the highest, and with nitrogen can put it further. Its conduction edge passes over up to as many empty levels that are spread over fewer than ten atoms.", "run_times": ["r²SCAN and HSE06 on the channel in our DFT code, 2 runs (3 to 12 atoms): 8 to 30 s each on 16 vCPUs (AMD EPYC, Intel Xeon).", "melt, quench and vibrations of the glass with PET-MAD, 6 runs (115 atoms): 2,195 to 2,621 s each on 4 vCPUs (AMD EPYC).", "r²SCAN relaxation of the glass in our DFT code, 6 runs (115 atoms): 187 to 512 s each on 16 vCPUs (AMD EPYC, Intel Xeon).", "levels of the glass in our DFT code, once with HSE06 and twice with dielectric-dependent PBE0, 6 runs (115 atoms): 289 to 539 s each on 16 vCPUs (AMD EPYC).", "melt and quench of the film with PET-MAD, 16 runs (144 atoms): 1,880 to 2,794 s each on 4 vCPUs (AMD EPYC).", "relaxation of the sheet on the film with PET-MAD and D3, 16 runs (180 atoms): 492 to 664 s each on 4 vCPUs (AMD EPYC).", "r²SCAN+rVV10 relaxation of the stack in our DFT code, 16 runs (180 atoms): 69 to 248 s each on 16 vCPUs (AMD EPYC, Intel Xeon)."]}